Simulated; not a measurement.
{"series": "Cl atoms in place of O in amorphous In–Zn oxide (In:Zn = 1:5)", "what_changes": "the site, named by the metals about the O that was taken out", "about": "These values are gathered from the members' own records, and the series may have further members that aren't given here. A pair of members is compared in the methods that have both. The methods disagree on it if two put it in opposite orders, each by more than any stated margin, and it's otherwise too close to tell if one is within that margin. Signs are counted likewise. A percentage is null where the mean size is within the margin. Agreement between methods doesn't show that they're right.", "quantities": [{"quantity": "the level (+1/−1) from the conduction edge, in eV", "methods_and_checks": ["Plane-wave PAW DFT in our DFT code, in periodic amorphous cells of about 72 metal atoms that a learned potential quenched and r²SCAN relaxed. r²SCAN found the structures, and the hybrids are single points there. DD-PBE0 has 1/ε∞ of exact exchange, and HISS is a double range-separated hybrid. Each site is an O that was chosen at random, apart from its cell's others. \"HSE06, relaxed\" is no single point, but has each structure converged again in HSE06. At each charge DFT relaxed starting structures about the site. Where a first round of those gave a form of the wanted sort, with an even number of electrons, a learned potential proposed more. The lowest form of that sort was taken, which needn't be the lowest in the cell. Where hops were searched, it then settled, step by step, into any lower minimum that it reaches with its charge kept, either over less than 0.2 eV or, if that minimum is no hop away, by a way no higher than its lowest hop. The film wasn't annealed about it. At +1 it's the ion Cl⁻ at the chosen O's site, or within 2.5 Å of it. At −1, r²SCAN searched for a form that traps two further electrons on metals, of which one lies within 4.2 Å of that site or of the ion. Where there is none, or the level (+1/−1) lies over the conduction edge, it's a shallow donor as far as this search shows, and any such trap is at most metastable. Its starts had the ion at or beside its site, so that form and level are for an ion that has had no time to diffuse away. Parting into a neutral vacancy and a distant ion is often lower, and is estimated apart, where both were calculated. That adds the vacancy's formation energy to that of the added ion that is its cell's lowest in r²SCAN, with no interaction or barrier. Charge 0 wasn't searched, since all three traps of one electron that we tested gave it to the band in a larger cell. A formation energy has the Fermi level at the same method's conduction edge, counts Cl from ½Cl₂ and O from ½O₂ at rest, and has Kumagai and Oba's correction for a charge's images. A level (q/q′) is the Fermi level at which those charges' lowest forms tie. Unless they say otherwise, levels are counted from the same method's conduction edge in the perfect cell, with its atoms at rest, so a positive one is in the band. The valence edge is that cell's highest filled level, and a level under it means that the holes would rather be in the band. Two charges' forms may lie at different places, and what is calculated from both then includes the energy of that move. A site that has no such form, as one that traps nothing, has no value. At 30 sites of ten such defects in three compositions, r²SCAN's search was repeated with up to twice the starts and other random shakes. Of their 55 forms, 51 kept their energy within 0.05 eV. The other four differed by 0.3 to 0.5 eV (20 to 35% of r²SCAN's mean gap), two each way, so a search can miss a lower form. The two that fell were among the five traps beside F or Cl, so the level (+1/−1) may well be too high, there by 0.15 eV. In cells four times as large, relaxed again in r²SCAN at the lower cutoff and with no new search, 55 formation energies moved by 0.13 eV, and 39 levels by 0.12 (root mean squares; both about 9% of that gap). Those of charged added O, of two holes and of two trapped electrons moved by up to 0.5. At the same structures, 16 r²SCAN levels differed in VASP by 0.04 eV, and 47 formation energies by 0.08 (root mean squares; 3 and 6% of that gap). At 15 sites this defect's formation energy at +1 was higher there, by 0.13 eV (9%) on average, for a reason that we haven't traced. From each method's conduction edge, 27 two-electron levels of added O, and of N, F or Cl in an O's place, lay on average 0.60 eV higher in r²SCAN than in the RPA with G₀W₀'s edge, and 0.42 higher in HSE06 (20 and 14% of G₀W₀'s gap). DD-PBE0's and HISS's differed from the RPA's by 2 and 4% of it (root mean squares). No energy or level of this defect in an amorphous film was compared with a measurement, so those and their trends with composition are unchecked. In crystals, the enthalpies of making ZnCl₂, GaCl₃ and InCl₃ from their metals' oxides and Cl₂, with O₂ given off, were compared with measured ones, at 298 K and with r²SCAN's harmonic modes. HSE06's were 0.06 eV off for each Cl (a root mean square; 25% of these small enthalpies), within our bar of 0.2 eV, r²SCAN's 28%, DD-PBE0's 24% and HISS's 9%. HSE06's changes between metals were off by 12% of the measured changes, within our bar of 50%. None has dispersion, which would lower these open crystals, so errors may cancel there. HSE06's gap of amorphous InGaZnO₄ is 21% under measured ones, and DD-PBE0's and HISS's are 8 to 9% over."], "members": [{"member": "cell 1, site 141 (In3)", "note": "Its defect led to a lower form of the cell. One of its forms is shallow in r²SCAN.", "r²SCAN": 0.7, "HSE06": 0.46, "DD-PBE0": 0.15, "HISS": 0.23, "HSE06, relaxed": 0.45}, {"member": "cell 2, site 143 (InZn3)", "note": "One of its forms is shallow in r²SCAN.", "HSE06": 1.59, "DD-PBE0": 1.28, "HISS": 1.39, "HSE06, relaxed": 1.57}, {"member": "cell 3, site 128 (In2Zn2)", "note": "r²SCAN found no trap at it."}, {"member": "cell 4, site 113 (Zn4)", "note": "A form of it settled lower while its hops were searched. One of its forms is shallow in r²SCAN.", "HSE06": 1.38, "DD-PBE0": 1.07, "HISS": 1.09, "HSE06, relaxed": 1.36}, {"member": "cell 5, site 147 (In2Zn2)", "note": "Its defect led to a lower form of the cell. One of its forms is shallow in r²SCAN.", "HSE06": 0.8, "DD-PBE0": 0.48, "HISS": 0.45, "HSE06, relaxed": 0.77}, {"member": "cell 6, site 120 (Zn4)", "note": "Its charges' forms lie 2.1 Å apart. A form of it settled lower while its hops were searched. One of its forms is shallow in r²SCAN.", "HSE06": 1.27, "DD-PBE0": 0.96, "HISS": 1.09}]}, {"quantity": "the formation energy at charge +1, in eV", "methods_and_checks": ["Plane-wave PAW DFT in our DFT code, in periodic amorphous cells of about 72 metal atoms that a learned potential quenched and r²SCAN relaxed. r²SCAN found the structures, and the hybrids are single points there. DD-PBE0 has 1/ε∞ of exact exchange, and HISS is a double range-separated hybrid. Each site is an O that was chosen at random, apart from its cell's others. \"HSE06, relaxed\" is no single point, but has each structure converged again in HSE06. At each charge DFT relaxed starting structures about the site. Where a first round of those gave a form of the wanted sort, with an even number of electrons, a learned potential proposed more. The lowest form of that sort was taken, which needn't be the lowest in the cell. Where hops were searched, it then settled, step by step, into any lower minimum that it reaches with its charge kept, either over less than 0.2 eV or, if that minimum is no hop away, by a way no higher than its lowest hop. The film wasn't annealed about it. At +1 it's the ion Cl⁻ at the chosen O's site, or within 2.5 Å of it. At −1, r²SCAN searched for a form that traps two further electrons on metals, of which one lies within 4.2 Å of that site or of the ion. Where there is none, or the level (+1/−1) lies over the conduction edge, it's a shallow donor as far as this search shows, and any such trap is at most metastable. Its starts had the ion at or beside its site, so that form and level are for an ion that has had no time to diffuse away. Parting into a neutral vacancy and a distant ion is often lower, and is estimated apart, where both were calculated. That adds the vacancy's formation energy to that of the added ion that is its cell's lowest in r²SCAN, with no interaction or barrier. Charge 0 wasn't searched, since all three traps of one electron that we tested gave it to the band in a larger cell. A formation energy has the Fermi level at the same method's conduction edge, counts Cl from ½Cl₂ and O from ½O₂ at rest, and has Kumagai and Oba's correction for a charge's images. A level (q/q′) is the Fermi level at which those charges' lowest forms tie. Unless they say otherwise, levels are counted from the same method's conduction edge in the perfect cell, with its atoms at rest, so a positive one is in the band. The valence edge is that cell's highest filled level, and a level under it means that the holes would rather be in the band. Two charges' forms may lie at different places, and what is calculated from both then includes the energy of that move. A site that has no such form, as one that traps nothing, has no value. At 30 sites of ten such defects in three compositions, r²SCAN's search was repeated with up to twice the starts and other random shakes. Of their 55 forms, 51 kept their energy within 0.05 eV. The other four differed by 0.3 to 0.5 eV (20 to 35% of r²SCAN's mean gap), two each way, so a search can miss a lower form. The two that fell were among the five traps beside F or Cl, so the level (+1/−1) may well be too high, there by 0.15 eV. In cells four times as large, relaxed again in r²SCAN at the lower cutoff and with no new search, 55 formation energies moved by 0.13 eV, and 39 levels by 0.12 (root mean squares; both about 9% of that gap). Those of charged added O, of two holes and of two trapped electrons moved by up to 0.5. At the same structures, 16 r²SCAN levels differed in VASP by 0.04 eV, and 47 formation energies by 0.08 (root mean squares; 3 and 6% of that gap). At 15 sites this defect's formation energy at +1 was higher there, by 0.13 eV (9%) on average, for a reason that we haven't traced. From each method's conduction edge, 27 two-electron levels of added O, and of N, F or Cl in an O's place, lay on average 0.60 eV higher in r²SCAN than in the RPA with G₀W₀'s edge, and 0.42 higher in HSE06 (20 and 14% of G₀W₀'s gap). DD-PBE0's and HISS's differed from the RPA's by 2 and 4% of it (root mean squares). No energy or level of this defect in an amorphous film was compared with a measurement, so those and their trends with composition are unchecked. In crystals, the enthalpies of making ZnCl₂, GaCl₃ and InCl₃ from their metals' oxides and Cl₂, with O₂ given off, were compared with measured ones, at 298 K and with r²SCAN's harmonic modes. HSE06's were 0.06 eV off for each Cl (a root mean square; 25% of these small enthalpies), within our bar of 0.2 eV, r²SCAN's 28%, DD-PBE0's 24% and HISS's 9%. HSE06's changes between metals were off by 12% of the measured changes, within our bar of 50%. None has dispersion, which would lower these open crystals, so errors may cancel there. HSE06's gap of amorphous InGaZnO₄ is 21% under measured ones, and DD-PBE0's and HISS's are 8 to 9% over."], "members": [{"member": "cell 1, site 141 (In3)", "note": "Its defect led to a lower form of the cell.", "r²SCAN": 0.7, "HSE06": 1.01, "DD-PBE0": 1.31, "HISS": 1.3, "HSE06, relaxed": 1.01}, {"member": "cell 2, site 143 (InZn3)", "r²SCAN": 1.16, "HSE06": 1.46, "DD-PBE0": 1.76, "HISS": 1.75, "HSE06, relaxed": 1.47}, {"member": "cell 3, site 128 (In2Zn2)", "note": "r²SCAN found no trap for further electrons at it.", "r²SCAN": 1.04, "HSE06": 1.28, "DD-PBE0": 1.58, "HISS": 1.5, "HSE06, relaxed": 1.3}, {"member": "cell 4, site 113 (Zn4)", "note": "A form of it settled lower while its hops were searched.", "r²SCAN": 0.35, "HSE06": 0.57, "DD-PBE0": 0.87, "HISS": 0.74, "HSE06, relaxed": 0.58}, {"member": "cell 5, site 147 (In2Zn2)", "note": "Its defect led to a lower form of the cell.", "r²SCAN": 0.76, "HSE06": 1.06, "DD-PBE0": 1.36, "HISS": 1.49, "HSE06, relaxed": 1.07}, {"member": "cell 6, site 120 (Zn4)", "note": "Its own metals are Zn5. A form of it settled lower while its hops were searched.", "r²SCAN": 0.72, "HSE06": 1.07, "DD-PBE0": 1.37, "HISS": 1.33}], "agreement": {"margin": 0.05, "all methods": {"on_each_member's_sign": {"agree": 6, "disagree": 0}, "on_each_pair's_order": {"agree": 11, "disagree": 0, "too_close_to_tell": 4}}, "HSE06 against r²SCAN": {"on_each_member's_sign": {"agree": 6, "disagree": 0}, "on_each_pair's_order": {"agree": 12, "disagree": 0, "too_close_to_tell": 3}, "mean_difference": 0.287, "mean_absolute_difference_as_percent_of_the_mean_size": 36.4, "mean_absolute_difference_in_changes_between_members_as_percent_of_their_mean_size": 16.8}, "DD-PBE0 against r²SCAN": {"on_each_member's_sign": {"agree": 6, "disagree": 0}, "on_each_pair's_order": {"agree": 12, "disagree": 0, "too_close_to_tell": 3}, "mean_difference": 0.587, "mean_absolute_difference_as_percent_of_the_mean_size": 74.4, "mean_absolute_difference_in_changes_between_members_as_percent_of_their_mean_size": 16.8}, "HISS against r²SCAN": {"on_each_member's_sign": {"agree": 6, "disagree": 0}, "on_each_pair's_order": {"agree": 12, "disagree": 0, "too_close_to_tell": 3}, "mean_difference": 0.563, "mean_absolute_difference_as_percent_of_the_mean_size": 71.5, "mean_absolute_difference_in_changes_between_members_as_percent_of_their_mean_size": 42.3}, "HSE06, relaxed against r²SCAN": {"on_each_member's_sign": {"agree": 5, "disagree": 0}, "on_each_pair's_order": {"agree": 10, "disagree": 0}, "mean_difference": 0.284, "mean_absolute_difference_as_percent_of_the_mean_size": 35.4, "mean_absolute_difference_in_changes_between_members_as_percent_of_their_mean_size": 10.7}}}, {"quantity": "the formation energy at charge −1, in eV", "methods_and_checks": ["Plane-wave PAW DFT in our DFT code, in periodic amorphous cells of about 72 metal atoms that a learned potential quenched and r²SCAN relaxed. r²SCAN found the structures, and the hybrids are single points there. DD-PBE0 has 1/ε∞ of exact exchange, and HISS is a double range-separated hybrid. Each site is an O that was chosen at random, apart from its cell's others. \"HSE06, relaxed\" is no single point, but has each structure converged again in HSE06. At each charge DFT relaxed starting structures about the site. Where a first round of those gave a form of the wanted sort, with an even number of electrons, a learned potential proposed more. The lowest form of that sort was taken, which needn't be the lowest in the cell. Where hops were searched, it then settled, step by step, into any lower minimum that it reaches with its charge kept, either over less than 0.2 eV or, if that minimum is no hop away, by a way no higher than its lowest hop. The film wasn't annealed about it. At +1 it's the ion Cl⁻ at the chosen O's site, or within 2.5 Å of it. At −1, r²SCAN searched for a form that traps two further electrons on metals, of which one lies within 4.2 Å of that site or of the ion. Where there is none, or the level (+1/−1) lies over the conduction edge, it's a shallow donor as far as this search shows, and any such trap is at most metastable. Its starts had the ion at or beside its site, so that form and level are for an ion that has had no time to diffuse away. Parting into a neutral vacancy and a distant ion is often lower, and is estimated apart, where both were calculated. That adds the vacancy's formation energy to that of the added ion that is its cell's lowest in r²SCAN, with no interaction or barrier. Charge 0 wasn't searched, since all three traps of one electron that we tested gave it to the band in a larger cell. A formation energy has the Fermi level at the same method's conduction edge, counts Cl from ½Cl₂ and O from ½O₂ at rest, and has Kumagai and Oba's correction for a charge's images. A level (q/q′) is the Fermi level at which those charges' lowest forms tie. Unless they say otherwise, levels are counted from the same method's conduction edge in the perfect cell, with its atoms at rest, so a positive one is in the band. The valence edge is that cell's highest filled level, and a level under it means that the holes would rather be in the band. Two charges' forms may lie at different places, and what is calculated from both then includes the energy of that move. A site that has no such form, as one that traps nothing, has no value. At 30 sites of ten such defects in three compositions, r²SCAN's search was repeated with up to twice the starts and other random shakes. Of their 55 forms, 51 kept their energy within 0.05 eV. The other four differed by 0.3 to 0.5 eV (20 to 35% of r²SCAN's mean gap), two each way, so a search can miss a lower form. The two that fell were among the five traps beside F or Cl, so the level (+1/−1) may well be too high, there by 0.15 eV. In cells four times as large, relaxed again in r²SCAN at the lower cutoff and with no new search, 55 formation energies moved by 0.13 eV, and 39 levels by 0.12 (root mean squares; both about 9% of that gap). Those of charged added O, of two holes and of two trapped electrons moved by up to 0.5. At the same structures, 16 r²SCAN levels differed in VASP by 0.04 eV, and 47 formation energies by 0.08 (root mean squares; 3 and 6% of that gap). At 15 sites this defect's formation energy at +1 was higher there, by 0.13 eV (9%) on average, for a reason that we haven't traced. From each method's conduction edge, 27 two-electron levels of added O, and of N, F or Cl in an O's place, lay on average 0.60 eV higher in r²SCAN than in the RPA with G₀W₀'s edge, and 0.42 higher in HSE06 (20 and 14% of G₀W₀'s gap). DD-PBE0's and HISS's differed from the RPA's by 2 and 4% of it (root mean squares). No energy or level of this defect in an amorphous film was compared with a measurement, so those and their trends with composition are unchecked. In crystals, the enthalpies of making ZnCl₂, GaCl₃ and InCl₃ from their metals' oxides and Cl₂, with O₂ given off, were compared with measured ones, at 298 K and with r²SCAN's harmonic modes. HSE06's were 0.06 eV off for each Cl (a root mean square; 25% of these small enthalpies), within our bar of 0.2 eV, r²SCAN's 28%, DD-PBE0's 24% and HISS's 9%. HSE06's changes between metals were off by 12% of the measured changes, within our bar of 50%. None has dispersion, which would lower these open crystals, so errors may cancel there. HSE06's gap of amorphous InGaZnO₄ is 21% under measured ones, and DD-PBE0's and HISS's are 8 to 9% over."], "members": [{"member": "cell 1, site 141 (In3)", "note": "Its own metals are InZn3. Its defect led to a lower form of the cell. One of its forms is shallow in r²SCAN.", "HSE06": 1.93, "DD-PBE0": 1.61, "HISS": 1.76, "HSE06, relaxed": 1.91}, {"member": "cell 2, site 143 (InZn3)", "note": "One of its forms is shallow in r²SCAN.", "HSE06": 4.64, "DD-PBE0": 4.33, "HISS": 4.54, "HSE06, relaxed": 4.61}, {"member": "cell 4, site 113 (Zn4)", "note": "Its own metals are Zn3. One of its forms is shallow in r²SCAN.", "HSE06": 3.33, "DD-PBE0": 3.0, "HISS": 2.91, "HSE06, relaxed": 3.29}, {"member": "cell 5, site 147 (In2Zn2)", "note": "Its defect led to a lower form of the cell. One of its forms is shallow in r²SCAN.", "HSE06": 2.65, "DD-PBE0": 2.33, "HISS": 2.39, "HSE06, relaxed": 2.62}, {"member": "cell 6, site 120 (Zn4)", "note": "Its own metals are InZn3. One of its forms is shallow in r²SCAN.", "HSE06": 3.61, "DD-PBE0": 3.3, "HISS": 3.5}]}, {"quantity": "the barrier of the lowest hop found at charge +1 (Cl moves to another place), in eV", "methods_and_checks": ["Plane-wave PAW DFT in our DFT code, in periodic amorphous cells of about 72 metal atoms that a learned potential quenched and r²SCAN relaxed. r²SCAN found the structures, and the hybrids are single points there. DD-PBE0 has 1/ε∞ of exact exchange, and HISS is a double range-separated hybrid. Each site is an O that was chosen at random, apart from its cell's others. \"HSE06, relaxed\" is no single point, but has each structure converged again in HSE06. At each charge DFT relaxed starting structures about the site. Where a first round of those gave a form of the wanted sort, with an even number of electrons, a learned potential proposed more. The lowest form of that sort was taken, which needn't be the lowest in the cell. Where hops were searched, it then settled, step by step, into any lower minimum that it reaches with its charge kept, either over less than 0.2 eV or, if that minimum is no hop away, by a way no higher than its lowest hop. The film wasn't annealed about it. At +1 it's the ion Cl⁻ at the chosen O's site, or within 2.5 Å of it. At −1, r²SCAN searched for a form that traps two further electrons on metals, of which one lies within 4.2 Å of that site or of the ion. Where there is none, or the level (+1/−1) lies over the conduction edge, it's a shallow donor as far as this search shows, and any such trap is at most metastable. Its starts had the ion at or beside its site, so that form and level are for an ion that has had no time to diffuse away. Parting into a neutral vacancy and a distant ion is often lower, and is estimated apart, where both were calculated. That adds the vacancy's formation energy to that of the added ion that is its cell's lowest in r²SCAN, with no interaction or barrier. Charge 0 wasn't searched, since all three traps of one electron that we tested gave it to the band in a larger cell. A hop moves the defect by over 1.5 Å, or changes which anions are bonded to each other. It keeps its charge all the way, and in r²SCAN has a barrier back of at least 0.15 eV. Ways on which the charge leaves for a band weren't aimed at, and don't count. A move of under 2.5 Å counts only if the ion both loses a metal and gains one. Changing places with an O was hardly searched. A hop may only cross the void that it's in, and leaving that can take several times as much, so the lowest doesn't show how mobile it is. Its hops were aimed at places between the film's atoms. Most leave its own site vacant, though an O may move in. Those by way of a second vacancy, which may be far lower, weren't searched. A hop's barrier is r²SCAN's highest saddle over the start, with no zero-point energy or correction for images. Where it has several, those within 0.1 eV of that one were tested too, and some lower ones, as where its prefactor is large. Its rate adds the waiting time over any of them that lengthens the wait by a quarter or more in some method. An untested one may still be the slowest. A rate is along that one way, and counts no time in any minimum but the start. A hop's end may fall further. A single hop may be undone, so these aren't the activation energies of diffusion. A hop is a site's lowest of its sort in r²SCAN, even where the defect would sooner ionise. A site has no value where none of that sort was converged, and may have none where its search suggests a lower one, so those that have one needn't be typical. Nor has it one in a method in which the hop is shallow, with a filled level at its start or a counted saddle over the conduction edge or within 0.3 eV of it. Of a site's hops that end with the same sort of bonds among anions, only the lowest counts, and none does where a lower way was left unjoined. At 14 sites of seven such defects in two compositions, r²SCAN's search was repeated with about twice the starts and paths. Two, of F and Cl in an O's place, found lower starts and hadn't ended. Of the others' 14 lowest barriers, eight stayed within 0.05 eV, and six fell, by 3 to 23%, so a lower hop is often missed. Converged again in cells four times as large, in r²SCAN at the lower cutoff, 13 barriers moved by 0.06 eV (root mean square; 4% of their mean), and one of them by about 20%. Another, which moves 26 atoms, didn't converge there. At the same structures, 94 r²SCAN barriers, none of them O₂'s, differed in VASP by 0.05 eV (root mean square; 4% of their mean), and the oxide ion's by 9%. Against the RPA at the same structures, 131 barriers of F, Cl, N₂ and the oxide ion differed by 8% in r²SCAN, 4% in HSE06, 5% in DD-PBE0 and 14% in HISS (root mean squares, over their mean of 1.3 eV). These defects' prefactors weren't tested, and nor was the harmonic approximation. We know of no measured barrier or rate that is surely this defect's, so these values are unchecked."], "members": [{"member": "cell 1, site 141 (In3)", "note": "Its defect led to a lower form of the cell.", "r²SCAN": 0.3, "HSE06": 0.31, "DD-PBE0": 0.32, "HISS": 0.44, "HSE06, relaxed": 0.33}, {"member": "cell 4, site 113 (Zn4)", "note": "It starts from a lower form than the first search's, into which it settled.", "r²SCAN": 1.81, "HSE06": 1.91, "DD-PBE0": 1.91, "HISS": 1.95, "HSE06, relaxed": 1.93}, {"member": "cell 5, site 147 (In2Zn2)", "note": "Its defect led to a lower form of the cell.", "r²SCAN": 1.85, "HSE06": 1.86, "DD-PBE0": 1.86, "HISS": 1.88, "HSE06, relaxed": 1.87}, {"member": "cell 6, site 120 (Zn4)", "note": "Its own metals are Zn5. It starts from a lower form than the first search's, into which it settled.", "r²SCAN": 0.78, "HSE06": 0.82, "DD-PBE0": 0.83, "HISS": 1.04}], "agreement": {"margin": 0.05, "all methods": {"on_each_member's_sign": {"agree": 4, "disagree": 0}, "on_each_pair's_order": {"agree": 5, "disagree": 0, "too_close_to_tell": 1}}, "HSE06 against r²SCAN": {"on_each_member's_sign": {"agree": 4, "disagree": 0}, "on_each_pair's_order": {"agree": 5, "disagree": 0, "too_close_to_tell": 1}, "mean_difference": 0.04, "mean_absolute_difference_as_percent_of_the_mean_size": 3.4, "mean_absolute_difference_in_changes_between_members_as_percent_of_their_mean_size": 5.3}, "DD-PBE0 against r²SCAN": {"on_each_member's_sign": {"agree": 4, "disagree": 0}, "on_each_pair's_order": {"agree": 5, "disagree": 0, "too_close_to_tell": 1}, "mean_difference": 0.045, "mean_absolute_difference_as_percent_of_the_mean_size": 3.8, "mean_absolute_difference_in_changes_between_members_as_percent_of_their_mean_size": 5.3}, "HISS against r²SCAN": {"on_each_member's_sign": {"agree": 4, "disagree": 0}, "on_each_pair's_order": {"agree": 5, "disagree": 0, "too_close_to_tell": 1}, "mean_difference": 0.142, "mean_absolute_difference_as_percent_of_the_mean_size": 12.0, "mean_absolute_difference_in_changes_between_members_as_percent_of_their_mean_size": 12.1}, "HSE06, relaxed against r²SCAN": {"on_each_member's_sign": {"agree": 3, "disagree": 0}, "on_each_pair's_order": {"agree": 2, "disagree": 0, "too_close_to_tell": 1}, "mean_difference": 0.0567, "mean_absolute_difference_as_percent_of_the_mean_size": 4.3, "mean_absolute_difference_in_changes_between_members_as_percent_of_their_mean_size": 6.5}}}, {"quantity": "the Fermi level at which the ion at charge +1 would take two electrons and part into a neutral vacancy and a distant ion, from the conduction edge, in eV", "methods_and_checks": ["Plane-wave PAW DFT in our DFT code, in periodic amorphous cells of about 72 metal atoms that a learned potential quenched and r²SCAN relaxed. r²SCAN found the structures, and the hybrids are single points there. DD-PBE0 has 1/ε∞ of exact exchange, and HISS is a double range-separated hybrid. Each site is an O that was chosen at random, apart from its cell's others. \"HSE06, relaxed\" is no single point, but has each structure converged again in HSE06. At each charge DFT relaxed starting structures about the site. Where a first round of those gave a form of the wanted sort, with an even number of electrons, a learned potential proposed more. The lowest form of that sort was taken, which needn't be the lowest in the cell. Where hops were searched, it then settled, step by step, into any lower minimum that it reaches with its charge kept, either over less than 0.2 eV or, if that minimum is no hop away, by a way no higher than its lowest hop. The film wasn't annealed about it. At +1 it's the ion Cl⁻ at the chosen O's site, or within 2.5 Å of it. At −1, r²SCAN searched for a form that traps two further electrons on metals, of which one lies within 4.2 Å of that site or of the ion. Where there is none, or the level (+1/−1) lies over the conduction edge, it's a shallow donor as far as this search shows, and any such trap is at most metastable. Its starts had the ion at or beside its site, so that form and level are for an ion that has had no time to diffuse away. Parting into a neutral vacancy and a distant ion is often lower, and is estimated apart, where both were calculated. That adds the vacancy's formation energy to that of the added ion that is its cell's lowest in r²SCAN, with no interaction or barrier. Charge 0 wasn't searched, since all three traps of one electron that we tested gave it to the band in a larger cell. A formation energy has the Fermi level at the same method's conduction edge, counts Cl from ½Cl₂ and O from ½O₂ at rest, and has Kumagai and Oba's correction for a charge's images. A level (q/q′) is the Fermi level at which those charges' lowest forms tie. Unless they say otherwise, levels are counted from the same method's conduction edge in the perfect cell, with its atoms at rest, so a positive one is in the band. The valence edge is that cell's highest filled level, and a level under it means that the holes would rather be in the band. Two charges' forms may lie at different places, and what is calculated from both then includes the energy of that move. A site that has no such form, as one that traps nothing, has no value. At 30 sites of ten such defects in three compositions, r²SCAN's search was repeated with up to twice the starts and other random shakes. Of their 55 forms, 51 kept their energy within 0.05 eV. The other four differed by 0.3 to 0.5 eV (20 to 35% of r²SCAN's mean gap), two each way, so a search can miss a lower form. The two that fell were among the five traps beside F or Cl, so the level (+1/−1) may well be too high, there by 0.15 eV. In cells four times as large, relaxed again in r²SCAN at the lower cutoff and with no new search, 55 formation energies moved by 0.13 eV, and 39 levels by 0.12 (root mean squares; both about 9% of that gap). Those of charged added O, of two holes and of two trapped electrons moved by up to 0.5. At the same structures, 16 r²SCAN levels differed in VASP by 0.04 eV, and 47 formation energies by 0.08 (root mean squares; 3 and 6% of that gap). At 15 sites this defect's formation energy at +1 was higher there, by 0.13 eV (9%) on average, for a reason that we haven't traced. From each method's conduction edge, 27 two-electron levels of added O, and of N, F or Cl in an O's place, lay on average 0.60 eV higher in r²SCAN than in the RPA with G₀W₀'s edge, and 0.42 higher in HSE06 (20 and 14% of G₀W₀'s gap). DD-PBE0's and HISS's differed from the RPA's by 2 and 4% of it (root mean squares). No energy or level of this defect in an amorphous film was compared with a measurement, so those and their trends with composition are unchecked. In crystals, the enthalpies of making ZnCl₂, GaCl₃ and InCl₃ from their metals' oxides and Cl₂, with O₂ given off, were compared with measured ones, at 298 K and with r²SCAN's harmonic modes. HSE06's were 0.06 eV off for each Cl (a root mean square; 25% of these small enthalpies), within our bar of 0.2 eV, r²SCAN's 28%, DD-PBE0's 24% and HISS's 9%. HSE06's changes between metals were off by 12% of the measured changes, within our bar of 50%. None has dispersion, which would lower these open crystals, so errors may cancel there. HSE06's gap of amorphous InGaZnO₄ is 21% under measured ones, and DD-PBE0's and HISS's are 8 to 9% over."], "members": [{"member": "cell 2, site 143 (InZn3)", "r²SCAN": 1.02, "HSE06": 0.8, "DD-PBE0": 0.49, "HISS": 0.53, "HSE06, relaxed": 0.78}, {"member": "cell 3, site 128 (In2Zn2)", "note": "The bare vacancy is shallow in r²SCAN.", "r²SCAN": 1.11, "HSE06": 0.9, "DD-PBE0": 0.59, "HISS": 0.68, "HSE06, relaxed": 0.88}, {"member": "cell 4, site 113 (Zn4)", "note": "A form of it settled lower while its hops were searched. The bare vacancy is shallow in r²SCAN.", "r²SCAN": 1.33, "HSE06": 1.22, "DD-PBE0": 0.91, "HISS": 1.07, "HSE06, relaxed": 1.2}, {"member": "cell 6, site 120 (Zn4)", "note": "A form of it settled lower while its hops were searched. The bare vacancy is shallow in r²SCAN.", "r²SCAN": 1.13, "HSE06": 0.89, "DD-PBE0": 0.58, "HISS": 0.59}], "agreement": {"margin": 0.05, "all methods": {"on_each_member's_sign": {"agree": 4, "disagree": 0}, "on_each_pair's_order": {"agree": 5, "disagree": 0, "too_close_to_tell": 1}}, "HSE06 against r²SCAN": {"on_each_member's_sign": {"agree": 4, "disagree": 0}, "on_each_pair's_order": {"agree": 5, "disagree": 0, "too_close_to_tell": 1}, "mean_difference": -0.195, "mean_absolute_difference_as_percent_of_the_mean_size": 17.0, "mean_absolute_difference_in_changes_between_members_as_percent_of_their_mean_size": 42.1}, "DD-PBE0 against r²SCAN": {"on_each_member's_sign": {"agree": 4, "disagree": 0}, "on_each_pair's_order": {"agree": 5, "disagree": 0, "too_close_to_tell": 1}, "mean_difference": -0.505, "mean_absolute_difference_as_percent_of_the_mean_size": 44.0, "mean_absolute_difference_in_changes_between_members_as_percent_of_their_mean_size": 42.1}, "HISS against r²SCAN": {"on_each_member's_sign": {"agree": 4, "disagree": 0}, "on_each_pair's_order": {"agree": 5, "disagree": 0, "too_close_to_tell": 1}, "mean_difference": -0.43, "mean_absolute_difference_as_percent_of_the_mean_size": 37.5, "mean_absolute_difference_in_changes_between_members_as_percent_of_their_mean_size": 94.7}, "HSE06, relaxed against r²SCAN": {"on_each_member's_sign": {"agree": 3, "disagree": 0}, "on_each_pair's_order": {"agree": 3, "disagree": 0}, "mean_difference": -0.2, "mean_absolute_difference_as_percent_of_the_mean_size": 17.3, "mean_absolute_difference_in_changes_between_members_as_percent_of_their_mean_size": 35.5}}}, {"quantity": "the energy of filling the same site's vacancy from ½Cl₂, from charge 0 to +1, with electrons at the conduction edge, in eV", "methods_and_checks": ["Plane-wave PAW DFT in our DFT code, in periodic amorphous cells of about 72 metal atoms that a learned potential quenched and r²SCAN relaxed. r²SCAN found the structures, and the hybrids are single points there. DD-PBE0 has 1/ε∞ of exact exchange, and HISS is a double range-separated hybrid. Each site is an O that was chosen at random, apart from its cell's others. \"HSE06, relaxed\" is no single point, but has each structure converged again in HSE06. At each charge DFT relaxed starting structures about the site. Where a first round of those gave a form of the wanted sort, with an even number of electrons, a learned potential proposed more. The lowest form of that sort was taken, which needn't be the lowest in the cell. Where hops were searched, it then settled, step by step, into any lower minimum that it reaches with its charge kept, either over less than 0.2 eV or, if that minimum is no hop away, by a way no higher than its lowest hop. The film wasn't annealed about it. At +1 it's the ion Cl⁻ at the chosen O's site, or within 2.5 Å of it. At −1, r²SCAN searched for a form that traps two further electrons on metals, of which one lies within 4.2 Å of that site or of the ion. Where there is none, or the level (+1/−1) lies over the conduction edge, it's a shallow donor as far as this search shows, and any such trap is at most metastable. Its starts had the ion at or beside its site, so that form and level are for an ion that has had no time to diffuse away. Parting into a neutral vacancy and a distant ion is often lower, and is estimated apart, where both were calculated. That adds the vacancy's formation energy to that of the added ion that is its cell's lowest in r²SCAN, with no interaction or barrier. Charge 0 wasn't searched, since all three traps of one electron that we tested gave it to the band in a larger cell. A formation energy has the Fermi level at the same method's conduction edge, counts Cl from ½Cl₂ and O from ½O₂ at rest, and has Kumagai and Oba's correction for a charge's images. A level (q/q′) is the Fermi level at which those charges' lowest forms tie. Unless they say otherwise, levels are counted from the same method's conduction edge in the perfect cell, with its atoms at rest, so a positive one is in the band. The valence edge is that cell's highest filled level, and a level under it means that the holes would rather be in the band. Two charges' forms may lie at different places, and what is calculated from both then includes the energy of that move. A site that has no such form, as one that traps nothing, has no value. At 30 sites of ten such defects in three compositions, r²SCAN's search was repeated with up to twice the starts and other random shakes. Of their 55 forms, 51 kept their energy within 0.05 eV. The other four differed by 0.3 to 0.5 eV (20 to 35% of r²SCAN's mean gap), two each way, so a search can miss a lower form. The two that fell were among the five traps beside F or Cl, so the level (+1/−1) may well be too high, there by 0.15 eV. In cells four times as large, relaxed again in r²SCAN at the lower cutoff and with no new search, 55 formation energies moved by 0.13 eV, and 39 levels by 0.12 (root mean squares; both about 9% of that gap). Those of charged added O, of two holes and of two trapped electrons moved by up to 0.5. At the same structures, 16 r²SCAN levels differed in VASP by 0.04 eV, and 47 formation energies by 0.08 (root mean squares; 3 and 6% of that gap). At 15 sites this defect's formation energy at +1 was higher there, by 0.13 eV (9%) on average, for a reason that we haven't traced. From each method's conduction edge, 27 two-electron levels of added O, and of N, F or Cl in an O's place, lay on average 0.60 eV higher in r²SCAN than in the RPA with G₀W₀'s edge, and 0.42 higher in HSE06 (20 and 14% of G₀W₀'s gap). DD-PBE0's and HISS's differed from the RPA's by 2 and 4% of it (root mean squares). No energy or level of this defect in an amorphous film was compared with a measurement, so those and their trends with composition are unchecked. In crystals, the enthalpies of making ZnCl₂, GaCl₃ and InCl₃ from their metals' oxides and Cl₂, with O₂ given off, were compared with measured ones, at 298 K and with r²SCAN's harmonic modes. HSE06's were 0.06 eV off for each Cl (a root mean square; 25% of these small enthalpies), within our bar of 0.2 eV, r²SCAN's 28%, DD-PBE0's 24% and HISS's 9%. HSE06's changes between metals were off by 12% of the measured changes, within our bar of 50%. None has dispersion, which would lower these open crystals, so errors may cancel there. HSE06's gap of amorphous InGaZnO₄ is 21% under measured ones, and DD-PBE0's and HISS's are 8 to 9% over."], "members": [{"member": "cell 2, site 143 (InZn3)", "r²SCAN": -2.62, "DD-PBE0": -1.81, "HISS": -2.22, "HSE06, relaxed": -2.07}, {"member": "cell 3, site 128 (In2Zn2)", "note": "The bare vacancy is shallow in r²SCAN.", "r²SCAN": -2.87, "HSE06": -2.34, "DD-PBE0": -2.06, "HISS": -2.51, "HSE06, relaxed": -2.32}, {"member": "cell 4, site 113 (Zn4)", "note": "The bare vacancy is shallow in r²SCAN.", "r²SCAN": -3.01, "HSE06": -2.62, "DD-PBE0": -2.34, "HISS": -2.91, "HSE06, relaxed": -2.6}, {"member": "cell 6, site 120 (Zn4)", "note": "The bare vacancy is shallow in r²SCAN.", "r²SCAN": -2.82, "HSE06": -2.3, "DD-PBE0": -2.02, "HISS": -2.48}]}, {"quantity": "the energy of filling the same site's vacancy from ½Cl₂, from charge +2 to +1, with electrons at the conduction edge, in eV", "methods_and_checks": ["Plane-wave PAW DFT in our DFT code, in periodic amorphous cells of about 72 metal atoms that a learned potential quenched and r²SCAN relaxed. r²SCAN found the structures, and the hybrids are single points there. DD-PBE0 has 1/ε∞ of exact exchange, and HISS is a double range-separated hybrid. Each site is an O that was chosen at random, apart from its cell's others. \"HSE06, relaxed\" is no single point, but has each structure converged again in HSE06. At each charge DFT relaxed starting structures about the site. Where a first round of those gave a form of the wanted sort, with an even number of electrons, a learned potential proposed more. The lowest form of that sort was taken, which needn't be the lowest in the cell. Where hops were searched, it then settled, step by step, into any lower minimum that it reaches with its charge kept, either over less than 0.2 eV or, if that minimum is no hop away, by a way no higher than its lowest hop. The film wasn't annealed about it. At +1 it's the ion Cl⁻ at the chosen O's site, or within 2.5 Å of it. At −1, r²SCAN searched for a form that traps two further electrons on metals, of which one lies within 4.2 Å of that site or of the ion. Where there is none, or the level (+1/−1) lies over the conduction edge, it's a shallow donor as far as this search shows, and any such trap is at most metastable. Its starts had the ion at or beside its site, so that form and level are for an ion that has had no time to diffuse away. Parting into a neutral vacancy and a distant ion is often lower, and is estimated apart, where both were calculated. That adds the vacancy's formation energy to that of the added ion that is its cell's lowest in r²SCAN, with no interaction or barrier. Charge 0 wasn't searched, since all three traps of one electron that we tested gave it to the band in a larger cell. A formation energy has the Fermi level at the same method's conduction edge, counts Cl from ½Cl₂ and O from ½O₂ at rest, and has Kumagai and Oba's correction for a charge's images. A level (q/q′) is the Fermi level at which those charges' lowest forms tie. Unless they say otherwise, levels are counted from the same method's conduction edge in the perfect cell, with its atoms at rest, so a positive one is in the band. The valence edge is that cell's highest filled level, and a level under it means that the holes would rather be in the band. Two charges' forms may lie at different places, and what is calculated from both then includes the energy of that move. A site that has no such form, as one that traps nothing, has no value. At 30 sites of ten such defects in three compositions, r²SCAN's search was repeated with up to twice the starts and other random shakes. Of their 55 forms, 51 kept their energy within 0.05 eV. The other four differed by 0.3 to 0.5 eV (20 to 35% of r²SCAN's mean gap), two each way, so a search can miss a lower form. The two that fell were among the five traps beside F or Cl, so the level (+1/−1) may well be too high, there by 0.15 eV. In cells four times as large, relaxed again in r²SCAN at the lower cutoff and with no new search, 55 formation energies moved by 0.13 eV, and 39 levels by 0.12 (root mean squares; both about 9% of that gap). Those of charged added O, of two holes and of two trapped electrons moved by up to 0.5. At the same structures, 16 r²SCAN levels differed in VASP by 0.04 eV, and 47 formation energies by 0.08 (root mean squares; 3 and 6% of that gap). At 15 sites this defect's formation energy at +1 was higher there, by 0.13 eV (9%) on average, for a reason that we haven't traced. From each method's conduction edge, 27 two-electron levels of added O, and of N, F or Cl in an O's place, lay on average 0.60 eV higher in r²SCAN than in the RPA with G₀W₀'s edge, and 0.42 higher in HSE06 (20 and 14% of G₀W₀'s gap). DD-PBE0's and HISS's differed from the RPA's by 2 and 4% of it (root mean squares). No energy or level of this defect in an amorphous film was compared with a measurement, so those and their trends with composition are unchecked. In crystals, the enthalpies of making ZnCl₂, GaCl₃ and InCl₃ from their metals' oxides and Cl₂, with O₂ given off, were compared with measured ones, at 298 K and with r²SCAN's harmonic modes. HSE06's were 0.06 eV off for each Cl (a root mean square; 25% of these small enthalpies), within our bar of 0.2 eV, r²SCAN's 28%, DD-PBE0's 24% and HISS's 9%. HSE06's changes between metals were off by 12% of the measured changes, within our bar of 50%. None has dispersion, which would lower these open crystals, so errors may cancel there. HSE06's gap of amorphous InGaZnO₄ is 21% under measured ones, and DD-PBE0's and HISS's are 8 to 9% over."], "members": [{"member": "cell 2, site 143 (InZn3)", "r²SCAN": -2.34, "HSE06": -2.28, "DD-PBE0": -2.63, "HISS": -2.95, "HSE06, relaxed": -2.29}, {"member": "cell 3, site 128 (In2Zn2)", "r²SCAN": -2.46, "HSE06": -2.44, "DD-PBE0": -2.79, "HISS": -3.22, "HSE06, relaxed": -2.45}, {"member": "cell 4, site 113 (Zn4)", "r²SCAN": -1.91, "HSE06": -1.85, "DD-PBE0": -2.2, "HISS": -2.51, "HSE06, relaxed": -1.92}, {"member": "cell 6, site 120 (Zn4)", "r²SCAN": -1.9, "HSE06": -1.71, "DD-PBE0": -2.05, "HISS": -2.44}], "agreement": {"margin": 0.05, "all methods": {"on_each_member's_sign": {"agree": 4, "disagree": 0}, "on_each_pair's_order": {"agree": 5, "disagree": 0, "too_close_to_tell": 1}}, "HSE06 against r²SCAN": {"on_each_member's_sign": {"agree": 4, "disagree": 0}, "on_each_pair's_order": {"agree": 5, "disagree": 0, "too_close_to_tell": 1}, "mean_difference": 0.0825, "mean_absolute_difference_as_percent_of_the_mean_size": 3.8, "mean_absolute_difference_in_changes_between_members_as_percent_of_their_mean_size": 24.2}, "DD-PBE0 against r²SCAN": {"on_each_member's_sign": {"agree": 4, "disagree": 0}, "on_each_pair's_order": {"agree": 5, "disagree": 0, "too_close_to_tell": 1}, "mean_difference": -0.265, "mean_absolute_difference_as_percent_of_the_mean_size": 12.3, "mean_absolute_difference_in_changes_between_members_as_percent_of_their_mean_size": 25.6}, "HISS against r²SCAN": {"on_each_member's_sign": {"agree": 4, "disagree": 0}, "on_each_pair's_order": {"agree": 5, "disagree": 0, "too_close_to_tell": 1}, "mean_difference": -0.628, "mean_absolute_difference_as_percent_of_the_mean_size": 29.2, "mean_absolute_difference_in_changes_between_members_as_percent_of_their_mean_size": 31.8}, "HSE06, relaxed against r²SCAN": {"on_each_member's_sign": {"agree": 3, "disagree": 0}, "on_each_pair's_order": {"agree": 3, "disagree": 0}, "mean_difference": 0.0167, "mean_absolute_difference_as_percent_of_the_mean_size": 1.0, "mean_absolute_difference_in_changes_between_members_as_percent_of_their_mean_size": 10.9}}}]}